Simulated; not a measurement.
{"material": "amorphous Ge₃₈Sb₂₆Se₃₆", "nominal_atomic_percent": {"Ge": 38.0, "Sb": 26.0, "Se": 36.0}, "how_its_cells_were_made": "A learned potential (a NEP) cooled 6 melts of about 100 atoms (starting temperature 1200 K) at 0.7 K/ps, under 0.3 GPa, and another, PET-MAD, annealed them. VASP, in r²SCAN+rVV10 without spin, then relaxed each glass's atoms and volume at 0 K. The melts were cooled under a load, which was chosen to bring six trial glasses near their measured densities. So fast a quench leaves more disorder than a real glass has, and the composition may really crystallise or unmix.", "cell": "Number 5 of 6. One cell's values scatter about the glass's.", "atoms_in_the_cell": {"Ge": 38, "Sb": 26, "Se": 36}, "structure": {"method": "A learned potential's quench, last relaxed in r²SCAN+rVV10 by our DFT code.", "cubic_cell_side_angstrom": 14.103, "positions_angstrom": {"Ge": [[9.71, 11.25, 6.17], [7.66, 7.52, 0.81], [12.62, 10.31, 9.1], [2.1, 11.15, 8.54], [7.07, 11.8, 2.17], [0.73, 1.2, 12.31], [2.52, 5.06, 12.08], [6.31, 0.2, 1.92], [4.02, 10.31, 7.14], [8.26, 13.94, 12.8], [9.73, 8.26, 3.74], [10.03, 13.34, 9.86], [1.24, 1.66, 9.89], [4.68, 11.15, 11.05], [0.98, 1.25, 4.1], [3.53, 2.7, 9.59], [2.51, 4.37, 1.96], [11.55, 12.42, 11.87], [13.5, 7.86, 3.77], [12.88, 1.81, 6.82], [8.86, 0.47, 7.89], [5.12, 11.95, 13.34], [9.28, 6.35, 11.61], [0.03, 6.75, 0.19], [2.55, 0.51, 6.36], [13.92, 12.28, 5.57], [10.76, 7.57, 7.29], [7.09, 2.5, 5.24], [9.54, 3.63, 14.1], [8.16, 9.48, 5.26], [11.72, 8.1, 9.5], [4.46, 7.97, 9.98], [11.66, 8.61, 5.21], [6.18, 10.26, 3.97], [9.77, 13.79, 0.81], [2.29, 6.63, 1.05], [1.4, 13.68, 8.43], [1.33, 2.79, 0.22]], "Sb": [[3.71, 11.09, 4.65], [5.01, 13.56, 5.83], [6.78, 6.59, 12.46], [12.53, 0.12, 1.2], [2.82, 8.63, 2.75], [10.47, 8.04, 1.13], [5.07, 5.75, 4.52], [7.52, 5.29, 5.91], [6.06, 11.84, 7.92], [1.65, 7.37, 5.06], [8.04, 7.83, 7.41], [5.68, 0.48, 13.42], [6.97, 3.84, 13.06], [9.56, 2.04, 4.52], [1.72, 4.56, 4.5], [12.35, 10.18, 0.53], [12.4, 6.06, 2.1], [1.44, 12.5, 0.6], [14.06, 5.25, 8.1], [5.19, 4.22, 2.01], [9.67, 5.56, 4.02], [4.99, 1.83, 3.67], [7.77, 3.12, 10.38], [13.21, 3.44, 4.0], [5.61, 7.92, 2.75], [6.32, 1.62, 7.62]], "Se": [[10.91, 5.27, 12.93], [8.42, 1.4, 1.89], [13.76, 8.73, 13.0], [9.56, 1.56, 11.6], [13.13, 13.52, 7.67], [8.76, 13.35, 5.76], [13.58, 11.64, 10.78], [3.49, 3.09, 12.93], [12.92, 0.01, 4.13], [2.65, 5.07, 9.71], [10.08, 8.56, 11.13], [10.2, 11.01, 8.51], [11.77, 5.47, 6.66], [3.44, 2.69, 7.08], [8.17, 12.32, 11.08], [4.61, 13.13, 9.69], [12.49, 0.57, 12.56], [0.22, 4.77, 12.8], [7.01, 10.7, 0.01], [2.65, 9.85, 10.61], [2.23, 0.55, 1.83], [8.32, 5.25, 1.77], [3.38, 7.05, 13.04], [13.46, 6.66, 10.17], [4.31, 7.99, 7.5], [9.27, 5.08, 9.57], [9.47, 11.92, 2.31], [6.33, 9.64, 10.29], [0.26, 9.86, 7.52], [10.36, 2.29, 7.17], [13.92, 9.98, 2.62], [3.57, 11.01, 0.78], [12.68, 2.7, 1.42], [13.3, 2.89, 9.2], [11.74, 11.04, 4.91], [2.14, 13.36, 12.36]]}}, "density": {"method": "The volume that VASP's r²SCAN+rVV10 gave after the learned potential's quench.", "known_error": "It was about 4% under the measured density in 32 chalcogenide glasses and films.", "g_per_cm3": 5.19}, "thermal_conductivity": {"method": "Calculated by the harmonic theory of Allen and Feldman, in r²SCAN+rVV10 without spin, by our plane-wave PAW DFT code. That relaxed the cell's atoms again at its volume, to 0.003 eV/Å, and found its force constants by perturbation theory, at 300 eV and Γ. They were interpolated to 4×4×4 wavevectors. The long-ranged forces of the Born charges are left out in this cell, where the filled and empty levels at that k-point, which may be a defect's, lie within 0.5 eV, and the levels there are smeared by 0.05 eV. A mode's diffusivity sums its couplings to the others by the heat flux, and we gave that sum's delta function a Gaussian's standard deviation of 0.39 meV, which is four spacings of the lower half of the modes. The modes have Bose–Einstein statistics, and the structure is frozen at every temperature. Anharmonicity, the long free paths of sound waves, any electrons' heat and a film's interfaces are left out.", "known_error": "It usually reads low, and it failed its check on changes. For about 35 chalcogenide glasses and films at room temperature, it gave a median of about 0.75 of the measured value, and 0.6 to 1.15 for eight in ten. Most bulk selenides read about 0.7, as did Ge₂Sb₂Te₅, the best-measured film, while one laboratory's films and two Te-rich glasses mostly read high. It followed the changes among bulk Ge–Ga–Se glasses, but among like tellurides it did worse than assuming none. Other temperatures are unchecked, and many such glasses soften or crystallise below 600 K.", "cautions": ["Some of these results are doubtful; see the notes after them."], "at_300_k_w_per_m_k": 0.181, "along_x_y_and_z_at_300_k_w_per_m_k": [0.174, 0.178, 0.192], "by_temperature_w_per_m_k": {"100 K": 0.166, "150 K": 0.175, "200 K": 0.179, "250 K": 0.18, "300 K": 0.181, "400 K": 0.182, "500 K": 0.183, "600 K": 0.183}, "notes_on_the_results": {"cautions": ["In this cell, some interpolated modes away from Γ are imaginary, and are left out."]}}, "run_times": ["r²SCAN+rVV10 relaxation, perturbation theory and Allen–Feldman sums in our DFT code (100 atoms): 1,020 s on 16 vCPUs (AMD EPYC)."]}